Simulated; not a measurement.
{"formula": "K2PdBr4", "space_group": "P4/mmm", "property": "relaxed structure and formation energy", "method": {"name": "r²SCAN+rVV10", "program": "dft", "known_error": "On compounds with a large volume per atom in our tests, it missed measured formation enthalpies by 0.06 eV per atom and volumes by 1.7% on average. Its competing phases and elements may have used one too. Put on one zero, their energies agreed within 0.13 meV per atom in nine of ten, but about one magnetic run in fifty ended in another state."}, "notes": ["A learned potential took the relaxation's first steps, and DFT finished it. No distortion of lower symmetry was looked for, except any that an order of spins or orbitals brings, so the crystal may be unstable against one.", "The hull is built from a list of measured and predicted phases of these elements, in the same method. Most of those were relaxed by a learned potential and then loosely by DFT, which in a few left the potential's cell as it was.", "In our tests the cohesive energies of 22 transition metals missed by 0.4 eV per atom on average, and a compound carries its elements' errors in proportion.", "Our list of phases has no other structure of this formula, so none was compared.", "In our tests on compounds of Rh, Ir, Pd, Pt or Au with oxygen or a halogen, the gap in r²SCAN+rVV10 was typically 30 to 50% narrower than HSE06's, which may itself be too wide."], "values": {"formation_energy_eV_per_atom": -1.32, "energy_above_hull_meV_per_atom": 0, "cohesive_energy_eV_per_atom": 3.07, "band_gap_eV": 1.34, "gap_is_direct": false, "least_direct_gap_eV": 1.37, "density_g_per_cm3": 3.67, "volume_Å3_per_atom": 32.56, "magnetic_order": "none", "dimensions_of_bonding": 3, "is_polar": false, "nearest_neighbours_Å": {"Pd–Br": 2.46, "K–Br": 3.35}, "neighbours": {"K": "8 Br at 3.35 Å [KBr₈ cube]", "Pd": "4 Br at 2.46 Å [PdBr₄ square]", "Br": "1 Pd at 2.46 Å and 4 K at 3.35 Å"}, "lowest_mixture_of_other_formulas": [{"formula": "KBr", "space_group": "Fm-3m", "share_of_atoms": 0.571, "formation_energy_eV_per_atom": -1.979, "structure_is_from": "the Materials Project"}, {"formula": "PdBr2", "space_group": "P2_1/c", "share_of_atoms": 0.429, "formation_energy_eV_per_atom": -0.4, "structure_is_by_analogy": true}], "energy_above_that_mixture_meV_per_atom": -17}, "measured": ["Measured at an unlisted temperature: a = 7.409 Å and c = 4.309 Å (Martin et al., Acta Crystallographica B 31, 2538, 1975; COD 2106711). The relaxed volume is 3.6% smaller. In the measured cell, the relaxed fractional coordinates put every atom within 0.03 Å of its measured place.", "The measured highest infrared-active phonon that isn't an LO mode is 254 cm⁻¹, by far-infrared spectroscopy (Adams and Morris, Nature, 1965).", "Measured: density 3.559 g/cm³.", "Measured: formation enthalpy -938.1 kJ/mol (298.15 K, National Bureau of Standards selected thermochemical value).", "Measured: formation enthalpy -938.1 kJ/mol (298 K).", "Measured: formation enthalpy -908.8 kJ/mol.", "Measured: optical gap 1.82 eV (single crystal, 8 K, optical absorption).", "Measured: volume 33.79 Å³/atom (diffraction)."], "structure": {"cell": {"a": 7.362, "c": 4.205}, "sites": [["K", "2e", 0, 0.5, 0.5], ["Pd", "1a", 0, 0, 0], ["Br", "4j", 0.2358, 0.2358, 0]], "relaxed_in": "r²SCAN+rVV10", "before_relaxation": {"source": "a measured one from the Crystallography Open Database", "space_group": "P4/mmm", "cell": {"a": 7.409, "c": 4.309}, "sites": [["K", "2e", 0, 0.5, 0.5], ["Pd", "1a", 0, 0, 0], ["Br", "4j", 0.2332, 0.2332, 0]]}}, "notes_on_the_results": {"notes": ["The formation energy is relative to bcc K, fcc Pd (ferromagnetic in r²SCAN+rVV10, unlike the real metal; the moments lower it by about 10 meV per atom) and solid Br₂.", "The relaxed crystal is itself among the listed phases, one from the Materials Project, and the Materials Project or the COD lists a sample in its space group.", "No moments survive from a start with parallel spins.", "The band gap is indirect, from X to M. The least direct gap lies at M."]}, "run_times": {"relaxation_and_ground_state": ["r²SCAN+rVV10 single point, 2 runs (7 atoms): 7 s (54 k-points, spin-polarised) and 7 s (160 k-points) on 4 vCPUs (AMD EPYC).", "r²SCAN+rVV10 relaxation (7 atoms, 54 k-points, 5 steps): 10 s on 4 vCPUs (AMD EPYC).", "r²SCAN+rVV10 single point with band energies, 3 runs (7 atoms, 54 k-points): from 7 s (bands at 14 k-points) to 10 s (bands at 46 k-points) on 4 vCPUs (AMD EPYC), summing to 25 s.", "Together these used 3.3 vCPU-minutes."]}}